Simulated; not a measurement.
{"property": "capture of carriers at a defect's level", "host": "4H-SiC", "formula": "SiC", "space_group": "P6_3mc", "defect": "B on a site of Si next to an interstitial O", "symbol": "B_Si–O_i", "level": "(+1/0)", "lies_on": "the hexagonal site of Si", "series": ["Capture at the levels of B_Si–O_i in 4H-SiC", "Capture at the (+1/0) level of B_Si in 4H-SiC, alone and with a neighbouring defect", "Capture at the (+1/0) level of O_i in 4H-SiC, alone and with a neighbouring defect"], "method": "Every value is calculated by DFT, and not measured, in our plane-wave PAW DFT code. Each is under its method's name: the screened hybrid HSE06; DD-r²SCAN, which is r²SCAN with a share of 1/ε∞ = 0.151 of unscreened exact exchange; the middle-range hybrid HISS; or plain r²SCAN, whose gap is too narrow. The cell has 160 sites, on r²SCAN's lattice, with a shifted 2×2×2 k-mesh and smooth cutoffs centred on 510 eV (HSE06 and HISS) and 540 eV (DD-r²SCAN and r²SCAN). Each charge's start came from a search of many sites, shapes and spins in r²SCAN and HSE06, on an earlier build. HSE06 relaxed those starts. To find two states that a downhill path joins, one charge's structure is then given the other charge and relaxed. Each method relaxed both states at those spins, and followed each along the line through the minima, with closed shells kept unpolarised. Lower electronic states were searched for at both minima's structures, and not at the other points. The points take a looser SCF tolerance than the default, which moved a test's energy by under 0.2 meV. Where the carrier leaves its orbital on the defect, the difference of the two curves is extended as a straight line. Levels have Kumagai and Oba's correction (Phys. Rev. B 89, 195205), and count from that method's own band edges. The ions beyond the cell are added, as a second vibration that a point charge displaces, to the relaxation energies, Huang–Rhys factors, light, barriers and cross-sections. Cross-sections follow Alkauskas, Yan and Van de Walle (Phys. Rev. B 90, 075202), on each method's anharmonic curves. All take HSE06's electron–phonon coupling with the bands within 26 meV of the edge, uncorrected for the cell's charge, and a point charge's Sommerfeld factor at HSE06's harmonic mean mass. That analysis is by our own code. There is no spin–orbit coupling, dispersion term, vibrational entropy or narrowing of the gap by vibrations.", "lab_check": {"result": "This kind missed most of the marks that were set before it was compared with measurements. Only its levels passed. The figures are HSE06's, mostly for Si, Ge and GaN, and no gate oxide or silicon nitride was checked.", "levels": "Passed in HSE06 and DD-r²SCAN, and missed in the other two. 55 of 57 were found, and missed by 0.13 eV on average (10% of the gap), and by up to 0.67. DD-r²SCAN's missed by 0.13, HISS's by 0.18 and r²SCAN's by 0.28. Differences within a host missed by 0.14 eV, which is 90% of their mean size, though those over 0.2 eV had the right sign in 93% of pairs. The only three in oxides (Ga₂O₃ and ZnO) were all about 0.4 eV too shallow (34 to 71% of their depth). HSE06's gaps of GaN and AlN are 8% too narrow, and the other hybrids' 5 to 16% too wide. Oxides' gaps may be further off.", "relaxation_energies": "Missed. 20 were too large by 0.17 eV on average (53% of the measured mean), as an offset and not a factor, and the other hybrids' were larger still. In GaN about 0.07 eV of that comes from how the measured ones are defined. Changes within a host were good to 28%, and those over 0.1 eV had the right sign in 96% of pairs. Ten phonon energies were 37% too low, largely as they leave out the ions beyond the cell.", "light": "Missed. All 16 energies were too low, by 0.45 eV on average (17%; DD-r²SCAN's missed by 12% and HISS's by 11%) and by up to 1.3 in ZnO, though changes over 0.2 eV within a host all had the right sign. Ten widths in GaN were within 11% on average, but their order was unreliable.", "cross_sections": "Missed badly. 30 of 44 got a value. The 16 that release under three times their relaxation energy were off by a median factor of 10, and by up to 10⁵. The other 14 were off by a median factor of about 6,000, and by up to 10¹⁰ or more, nearly all too low, as were all 7 at attractive centres.", "barriers": "Missed. The cross-sections' own had a value for only 11, which missed by 0.02 eV on average, or as much as their size. Of the 16 classical barriers on the curves, 8 were under 0.1 eV, and the rest were 0.12 to 2.3 eV. So a high barrier or a small cross-section here doesn't show that the real capture is slow."}, "known_error": "A random sample, of 69 levels of 25 defects, was repeated in HSE06 in a cell about twice as large, at one k-point. In gaps over 2 eV the levels moved by 0.3% of the gap on average, the relaxation energies by 1.5% of their mean and the barriers by 5% of theirs. In narrower gaps those were 1.3%, 7% and 27%, the last mostly in a few cases. Cross-sections typically moved under twofold, but at worst by over 10⁵ (in Ge). By the later, fuller set of those repeats, about one in nine distances between the minima, and one in seven Huang–Rhys factors, moved by 10% or more. Searching 26 crossings in all coordinates changed their barriers by about 20% of their mean, and lowered 5 by over 0.1 eV. In a small cell, VASP's HSE06 repeated 172 sums of the two relaxation energies to 0.3% of their mean in the wider gaps, and to 0.5% in the narrower. In one more it ended in another electronic state, and was 55% higher. A barrier that rests on an extended curve is rough. Searching 61 defects again, with three times the random moves, found a lower state at 7 of their 183 stable charges (4%).", "definitions": "Q is the mass-weighted distance along the straight line from the higher charge's minimum (x = 0) to the lower's (x = 1). A charge's relaxation energy is its energy at the other's structure above its own minimum. Its phonon energy is from the cell's curvature along Q about that minimum, and its Huang–Rhys factor counts the phonons in its relaxation. A barrier on the curves is the least classical energy at which the two states meet, with the carrier at its band's edge. Tunnelling or a crossing off the line can make a real activation energy far lower, and a repulsive centre's field adds to it. Marcus's is (released − λ)²/4λ, for the mean relaxation energy λ, where the two are within twofold. A capture is inverted if it releases more than the final charge's relaxation energy. Light's energies are vertical ones, between the level and that band's edge. They're given where they lie in the gap and both charges keep the carrier on the defect, and don't show that it glows. A width is at half height, for a Gaussian. It takes one vibration along the line for all those in the cell, and so is narrower than they would give wherever soft and stiff ones both take part. A cross-section is for direct capture by many phonons alone, into one final structure, and is the coefficient over √(3kT/m), with the density-of-states mass. It leaves out capture through excited or hydrogen-like states, other vibrations, Auger capture and light, so a real one can be far larger. The carrier is taken to be in its band, though many oxides trap holes by themselves. A host's atom between the sites, with an empty site beside it, has sometimes just swung aside by about 1 Å, with its bonds whole. A small v is a vacancy.", "notes_with_values_in_HSE06_unless_they_name_another_method": ["Some of these results are doubtful; see the notes after them."], "band_gap_eV": {"HSE06": 3.14, "DD-r²SCAN": 3.5, "HISS": 3.68, "r²SCAN": 2.61}, "level_above_valence_band_eV": {"HSE06": 0.78, "DD-r²SCAN": 0.75, "HISS": 0.96, "r²SCAN": 0.28}, "distance_between_the_minima_u½Å": {"HSE06": 2.84, "DD-r²SCAN": 2.73, "HISS": 2.85, "r²SCAN": 2.67}, "longest_move_of_an_atom_Å": {"HSE06": 0.4, "DD-r²SCAN": 0.4, "HISS": 0.41, "r²SCAN": 0.4}, "part_of_each_relaxation_energy_from_ions_beyond_the_cell_eV": 0.09, "states": [{"charge": 1, "net_spin_μB": 0, "structure_in_HSE06": "One O lies 0.77 Å from a 4-fold site of Si, with 1 B at 1.41 Å and 2 C at 1.58 to 1.59 Å. One B lies 0.64 Å from a 4-fold site of Si, with 1 O at 1.41 Å and 2 C at 1.56 Å. Those two atoms are 1.41 Å apart.", "relaxation_energy_eV": {"HSE06": 0.77, "DD-r²SCAN": 0.71, "HISS": 0.88, "r²SCAN": 0.53}, "phonon_energy_meV": {"HSE06": 53, "DD-r²SCAN": 51, "HISS": 57, "r²SCAN": 46}, "Huang_Rhys_factor": {"HSE06": 14.0, "DD-r²SCAN": 13.0, "HISS": 15.0, "r²SCAN": 10.0}}, {"charge": 0, "net_spin_μB": 1, "structure_in_HSE06": "One O lies 0.90 Å from a 4-fold site of Si, with 1 B at 1.37 Å and 1 C at 1.43 Å. One B lies 0.51 Å from a 4-fold site of Si, with 1 O at 1.37 Å and 2 C at 1.59 Å. Those two atoms are 1.37 Å apart.", "relaxation_energy_eV": {"HSE06": 2.09, "DD-r²SCAN": 2.1, "HISS": 2.45, "r²SCAN": 1.84}, "phonon_energy_meV": {"HSE06": 52, "DD-r²SCAN": 54, "HISS": 54, "r²SCAN": 53}, "Huang_Rhys_factor": {"HSE06": 39.0, "DD-r²SCAN": 38.0, "HISS": 44.0, "r²SCAN": 34.0}}], "electron_capture": {"reaction": "B_Si–O_i(+1) + e⁻ → B_Si–O_i(0)", "centre": "attractive", "energy_released_eV": {"HSE06": 2.36, "DD-r²SCAN": 2.76, "HISS": 2.72, "r²SCAN": 2.33}, "barrier_rests_on_an_extended_curve_in": "HSE06, DD-r²SCAN, HISS and r²SCAN", "barrier_on_the_curves_eV": {"HSE06": 0.0, "DD-r²SCAN": "0.0 to 0.3, by where the extension begins", "HISS": 0.0, "r²SCAN": "0.0 to 0.1, by where the extension begins"}, "emitted_light_eV": {"HSE06": 0.27, "DD-r²SCAN": 0.66, "HISS": 0.27, "r²SCAN": 0.48}, "absorbed_light_that_frees_the_carrier_eV": {"HSE06": 3.14, "DD-r²SCAN": 3.46, "HISS": 3.6}, "doubts_on_the_cross_section": "An attractive centre often captures much faster through its hydrogen-like states.", "direct_multiphonon_cross_section_at_300_K_cm²": {"HSE06": 5.6e-15, "HISS": 5.1e-15}, "its_range_among_the_hybrids_in_decades": 0.0, "in_HSE06": {"coupling_eV_per_u½Å": 0.0089, "coupling_taken_at": "B_Si–O_i(0)", "Sommerfeld_factor_at_300_K": 9.5, "coefficient_at_300_K_cm³_per_s": 1.1e-07, "cross_section_cm²": {"150 K": 1.2e-14, "450 K": 3.4e-15}, "its_activation_energy_near_300_K_eV": -0.03}}, "hole_capture": {"reaction": "B_Si–O_i(0) + h⁺ → B_Si–O_i(+1)", "centre": "neutral", "energy_released_eV": {"HSE06": 0.78, "DD-r²SCAN": 0.75, "HISS": 0.96, "r²SCAN": 0.28}, "barrier_on_the_curves_eV": {"HSE06": 0.0, "DD-r²SCAN": 0.0, "HISS": 0.01, "r²SCAN": 0.08}, "emitted_light_eV": {"HISS": 0.08}, "absorbed_light_that_frees_the_carrier_eV": {"HSE06": 2.87, "DD-r²SCAN": 2.85, "HISS": 3.41, "r²SCAN": 2.12}, "doubts_on_the_cross_section": "The coupling was taken at a minimum beyond the stretch over which the curves follow one orbital, so it may be another orbital's.", "direct_multiphonon_cross_section_at_300_K_cm²": {"HSE06": 1.1e-14, "DD-r²SCAN": 8.9e-15, "HISS": 7.9e-15, "r²SCAN": 6.2e-16}, "its_range_among_the_hybrids_in_decades": 0.1, "in_HSE06": {"coupling_eV_per_u½Å": 0.016, "coupling_taken_at": "B_Si–O_i(+1)", "Sommerfeld_factor_at_300_K": 1.0, "coefficient_at_300_K_cm³_per_s": 9.7e-08, "cross_section_cm²": {"150 K": 1.5e-14, "450 K": 8.3e-15}, "its_activation_energy_near_300_K_eV": -0.01}}, "agreement_between_methods": {"the_level_lies": {"in the gap's lower half": "HSE06, DD-r²SCAN, HISS and r²SCAN"}, "the_lower_barrier_on_the_curves_is": {"neither, within 0.05 eV or both too high": "HSE06 and HISS"}, "the_electron's_capture_is": {"inverted": "HSE06, DD-r²SCAN, HISS and r²SCAN"}, "the_hole's_capture_is": {"inverted": "HSE06, DD-r²SCAN and HISS", "not inverted": "r²SCAN"}, "range_of_λ_among_the_hybrids_as_percent_of_its_mean": 18}, "atoms_in_HSE06": {"orbital_that_takes_the_carrier": "By Löwdin's projections at x = 0.5 and one k-point, which can make like atoms differ, it has 55% on C3 (mostly p), 13% on O1 (mostly p) and 6% on C4 (mostly p), and 5% on the half of the atoms that is furthest from the defect.", "bonds_and_near_distances_that_change_most_Å_from_+1_to_0": ["C3–O1 1.577 → 2.289", "C4–O1 1.594 → 1.433", "Si4–C4 2.008 → 1.881", "Si3–C3 1.947 → 1.823", "Si2–C3 1.947 → 1.823", "C5–Si1 1.846 → 1.903"], "columns": "atom | place at x = 0, in Å from the defect's middle | move to x = 1, in Å | moments at x = 0 and 1, in μB | Bader charges likewise", "nearest_atoms": ["O1 | -0.49 -0.28 0.41 | -0.24 -0.13 -0.29 | 0.00 0.07 | -1.25 -1.41", "B1 | 0.49 0.28 -0.41 | -0.11 -0.06 0.06 | 0.00 0.03 | 2.08 2.09", "C1 | 1.62 -0.76 -0.73 | -0.02 0.00 0.04 | 0.00 0.01 | -2.77 -2.77", "C2 | 0.15 1.78 -0.73 | -0.01 -0.01 0.04 | 0.00 0.01 | -2.77 -2.77", "C3 | -0.09 -0.05 1.92 | 0.19 0.11 0.28 | 0.00 0.53 | -1.62 -2.23", "C4 | -1.60 -0.93 -0.53 | -0.12 -0.07 -0.20 | 0.00 0.02 | -1.63 -1.60", "Si1 | -1.61 -0.93 2.58 | 0.12 0.07 -0.09 | 0.00 0.03 | 2.89 2.88", "Si2 | 1.58 -0.90 2.45 | 0.06 0.03 0.07 | 0.00 0.06 | 2.84 2.88", "Si3 | 0.01 1.82 2.45 | 0.05 0.03 0.06 | 0.00 0.06 | 2.84 2.88", "Si4 | -1.45 -0.84 -2.53 | -0.07 -0.04 -0.07 | 0.00 0.01 | 2.81 2.86", "C5 | -1.53 -0.88 4.42 | 0.02 0.01 -0.03 | 0.00 0.01 | -2.88 -2.85", "C6 | 1.56 -0.86 4.34 | 0.05 -0.01 0.07 | 0.00 0.04 | -2.84 -2.85", "C7 | 0.04 1.78 4.35 | 0.01 0.04 0.06 | 0.00 0.04 | -2.84 -2.85"]}, "curves_in_HSE06": {"columns": "x | Q in u½Å | the cell's energy in eV above its own minimum, of B_Si–O_i(+1) | of B_Si–O_i(0). Brackets mark a point that the curve leaves out, as one charge's electrons are changing their state there or before it, and a dash one that wasn't obtained.", "points": ["-0.62 | -1.77 | 2.674 | –", "-0.50 | -1.43 | 1.450 | –", "-0.36 | -1.04 | 0.609 | –", "-0.32 | -0.91 | 0.433 | (2.475)", "0.00 | 0.00 | 0.000 | (2.004)", "0.25 | 0.71 | 0.107 | 1.356", "0.50 | 1.42 | 0.292 | 0.637", "0.75 | 2.13 | 0.473 | 0.161", "1.00 | 2.84 | 0.685 | 0.000", "1.23 | 3.50 | 0.993 | 0.142", "1.48 | 4.20 | 1.523 | 0.604", "1.73 | 4.90 | 2.338 | 1.406", "1.98 | 5.62 | 3.523 | 2.608"]}, "host_crystal": {"primitive_cell_Å": ["3.0779 0.0000 0.0000", "-1.5390 2.6655 0.0000", "0.0000 0.0000 10.0772"], "supercell_matrix": [[0, 4, 0], [2, -1, -1], [-5, -2, 0]], "nearest_image_Å": 12.3, "means_over_directions_in_r²SCAN": {"optical_permittivity": 6.64, "static_permittivity": 10.0, "mean_longitudinal_optical_phonon_meV": 121}, "masses_of_one_band_and_valley_in_HSE06": {"electron": {"density_of_states": 0.35, "harmonic_mean": 0.34}, "hole": {"density_of_states": 1.6, "harmonic_mean": 0.68}}}, "notes_on_the_results": {"notes_with_values_in_HSE06_unless_they_name_another_method": ["The search for starts, in HSE06 or r²SCAN, met a state well under its own lowest B_Si–O_i(+1), at this charge or another, in which the host had rearranged further or another defect had formed. That state wasn't taken as a start.", "In HSE06, DD-r²SCAN, HISS and r²SCAN the carrier changes its orbital on the defect between the minima. The curves keep to one orbital, so barriers beyond that change are less sure.", "In DD-r²SCAN and r²SCAN the range of the electron's barrier includes an extension from a point at which two orbitals seem to mix, which tends to be too high."]}, "run_times": ["HSE06 relaxation and search for lower electronic states in our DFT code, 3 runs (161 atoms): 25 to 36 s each on one H100.", "HSE06 in our DFT code: both charges' relaxations, the points of both curves, and the searches for lower electronic states (161 atoms): 194 s on one H100.", "HSE06 relaxation of the perfect supercell, and band edges in the primitive cell, in our DFT code (160 atoms): 17 s on one H200.", "HSE06 electron–phonon couplings with the band edges in our DFT code (161 atoms): 137 s on one H100.", "DD-r²SCAN in our DFT code: both charges' relaxations, the points of both curves, and the searches for lower electronic states (161 atoms): 302 s on one H100.", "DD-r²SCAN relaxation of the perfect supercell, and band edges in the primitive cell, in our DFT code (160 atoms): 22 s on one H200.", "HISS in our DFT code: both charges' relaxations, the points of both curves, and the searches for lower electronic states (161 atoms): 282 s on one H100.", "HISS relaxation of the perfect supercell, and band edges in the primitive cell, in our DFT code (160 atoms): 24 s on one H200.", "r²SCAN in our DFT code: both charges' relaxations, the points of both curves, and the searches for lower electronic states (161 atoms): 1,601 s on 32 vCPUs (AMD EPYC 9755).", "r²SCAN relaxation of the perfect supercell, and band edges in the primitive cell, in our DFT code (160 atoms): 27 s on 32 vCPUs (AMD EPYC)."]}